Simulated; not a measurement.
{"formula": "KNaAs2O6", "space_group": "C2/c", "property": "refractive index and optical absorption", "method": {"name": "r²SCAN by independent particles, moved to HSE06's gap, without excitons, local fields, phonons or spin–orbit coupling", "program": "dft", "known_error": "In our tests on 54 crystals with direct gaps over 1.2 eV, it missed the refractive index measured below the gap by 3% on average, while Abbe numbers were about a quarter too high, and absorption near the edge was often only half the measured."}, "notes": ["The remaining notes are on the crystal's structure and ground state.", "The gap in r²SCAN is typically 20 to 30% too narrow, by our tests."], "structure": {"cell": {"a": 10.882, "b": 11.253, "c": 4.894, "beta": 93.63}, "sites": [["K", "4e", 0, 0.107, 0.25], ["Na", "4e", 0, 0.7048, 0.25], ["As", "8f", 0.2183, 0.4116, 0.2562], ["O", "8f", 0.1252, 0.3049, 0.1557], ["O", "8f", 0.1314, 0.1028, 0.7385], ["O", "8f", 0.1733, 0.4528, 0.5868]], "relaxed_in": "r²SCAN", "starting_structure": "a calculated one from the Alexandria database"}, "values": {"refractive_index_at_long_wavelengths": 1.65, "electronic_permittivity": 2.73, "refractive_index_at_589_nm": 1.67, "refractive_index_at_589_nm_by_polarisation": {"at 5° from c": 1.64, "along b": 1.67, "nearly perpendicular to the bc plane": 1.7}, "birefringence_at_long_wavelengths": 0.059, "birefringence_at_589_nm": 0.061, "abbe_number": 46, "onset_of_direct_absorption_at_1_per_μm_eV": 5.41, "onset_above_band_gap_eV": 0.44, "onset_of_direct_absorption_at_10_per_μm_eV": 6.15, "direct_absorption_at_589_nm_per_μm": 0, "efficiency_of_an_ideal_solar_cell_0.5_μm_thick_by_direct_absorption_percent": 0.0}, "ground_state": {"method": "r²SCAN", "program": "dft", "energy_above_hull_meV_per_atom": 29, "magnetic_order": "none"}, "notes_on_the_results": {"notes": ["Every transition is moved up by 1.21 eV, which makes the least direct gap 5.04 eV, as in HSE06. The band gap in HSE06 is 4.97 eV, and without phonons nothing is absorbed between the two.", "The transition across r²SCAN's least direct gap, at Γ, is weak: its Kane energy 2|p|²/m is 0.41 eV, as a mean over polarisations. That is summed over the 2 transitions within about 0.03 eV of the lowest. The first transition at that point whose mean Kane energy is 1 eV or more lies 0.68 eV higher.", "Direct absorption that is under 1 per μm, but can still matter in a thick piece, begins at the least direct gap of 5.04 eV.", "Some polarisation reaches 1 per μm at 5.07 eV, and at 5.75 eV all of them do, a spread of 0.68 eV. The first polarisation lies at 31° from a and the last at 41° from a, 72° apart.", "Up to 12 eV, the mean ε₂, smoothed by 0.1 eV, has peaks of 1.9 at 7.6 eV, 2.3 at 9.4 eV and 2.7 at 10.6 eV.", "The onsets share the error of HSE06's gap. In our tests on crystals other than halides to which it gave 4 to 6 eV, HSE06 missed 14 measured band gaps by 0.4 eV on average, nearly always too narrow, and 28 edges of absorption by as much, either way."]}, "run_times": {"this_property": ["HSE06 single point (20 atoms, 16 k-points): 14 s on 16 vCPUs (Intel Xeon).", "r²SCAN single point with independent-particle optics (20 atoms, 54 k-points, 147 bands, k·p interpolation between the k-points): 2.6 min on 4 vCPUs (Intel Xeon).", "r²SCAN single point with independent-particle optics (20 atoms, 54 k-points, 1 k-point for the optics, 36 empty bands): 35 s on 4 vCPUs (Intel Xeon).", "Together these used 17 vCPU-minutes."]}}